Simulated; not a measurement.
{"formula": "Ac2PaPuN6", "space_group": "P2_1/c", "property": "band gap", "method": {"name": "HSE06, without phonons or spin–orbit coupling", "program": "dft", "known_error": "We have no test on such magnets, and in our tests on four magnetic dioxides of actinides HSE06 missed the measured gap by 0.3 eV on average."}, "notes": ["Whether the gap is direct is judged in the zone of the magnetic cell, which is twice as large as the crystal's primitive cell and folds its bands.", "HSE06 with spin–orbit coupling isn't set up here for magnets.", "The remaining notes are on the crystal's structure and ground state.", "Few compounds of Pa have been made, so a missing competing phase is likelier than usual.", "A partly filled 5f shell has several states in r²SCAN, and a calculation can end in one that is up to 0.1 eV per atom above the lowest, with another gap and another ranking of the magnetic orders.", "r²SCAN puts the filled 5f levels of plutonium too high and the empty ones too low, so the real gap may be much wider than r²SCAN's.", "The ground state's band edges weren't searched for again with spin–orbit coupling, so its gap with that may be too wide. The ground state's two gaps alone don't show whether spin–orbit coupling has inverted the bands.", "r²SCAN can choose the wrong magnetic order, or give one to a crystal that really has none."], "caution": "The crystal's structure or ground state is in some doubt; see the notes after the results.", "values": {"band_gap_eV": 1.86, "gap_type": "indirect", "least_direct_gap_eV": 1.93, "band_gap_with_spin_orbit_eV": null}, "structure": {"cell": {"a": 6.092, "b": 6.056, "c": 10.5, "beta": 125.17}, "sites": [["Ac", "4e", 0.2558, 0.0199, 0.7508], ["Pa", "2a", 0, 0, 0], ["Pu", "2d", 0.5, 0, 0.5], ["N", "4e", 0.1843, 0.0118, 0.2576], ["N", "4e", 0.2771, 0.7129, 0.0383], ["N", "4e", 0.322, 0.2297, 0.0397]], "relaxed_in": "r²SCAN", "starting_structure": "a calculated one from the Alexandria database"}, "ground_state": {"method": "r²SCAN", "program": "dft", "energy_above_hull_meV_per_atom": 0, "band_gap_eV": 0.97, "band_gap_with_spin_orbit_eV": 0.5, "magnetic_order": "antiferromagnetic"}, "notes_on_the_results": {"notes": ["Spin–orbit coupling, which is left out, splits the 5f bands of protactinium and plutonium, and may change this gap markedly.", "The remaining notes are on the crystal's structure and ground state.", "The ground state's moments on plutonium are the spins alone, without the orbital moments that spin–orbit coupling brings. The real moments on plutonium, and their order, may be quite different, or they may vanish."]}, "run_times": {"this_property": ["HSE06 single point with band energies, 2 runs (40 atoms, 9 k-points, bands at 1 k-point, spin-polarised): 8.1 to 16 min each on 32 vCPUs.", "PBEsol+U single point, 2 runs (40 atoms, 9 k-points, spin-polarised): 94 s to 3.2 min each on 4 vCPUs (Intel Xeon).", "PBEsol+U search for the lowest filling of the orbitals (40 atoms, 9 k-points, spin-polarised, light settings): 3.1 min on 16 vCPUs (AMD EPYC).", "Together these used 14 vCPU-hours."]}}